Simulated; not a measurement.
{"formula": "MnPd2Au2", "space_group": "C2/m", "property": "Mössbauer parameters", "of": {"nucleus": "197Au"}, "method": {"name": "r²SCAN", "program": "dft", "known_error": "Those of linear gold(I) were 11 to 38% too small, and those of square-planar gold(III) up to 1.9 mm/s off, most of all where the measured one is near zero. These runs use the DFT code's usual PAW data, as the ground state did."}, "notes": ["The hyperfine field rests on the calculated magnetic order, leaves out its orbital and dipolar parts, which can be as large, and isn't given as a value. It has hardly been tested at this nucleus, and may be several times off.", "Spin–orbit coupling is left out, which can move the gradients at and beside Au. In our tests it moved some heavy elements' by next to nothing, and Bi's in Bi₂Se₃ by over half.", "The gradients are those of the magnetic state, whose order, uneven filling of the orbitals or slight distortion can give a site a gradient or an asymmetry that the structure's symmetry forbids.", "The remaining notes are on the crystal's structure and ground state.", "r²SCAN can give a metal moments that are too large, or that the real one lacks, and can choose the wrong order."], "structure": {"cell": {"a": 8.941, "b": 3.967, "c": 8.992, "beta": 90.35}, "sites": [["Mn", "4i", 0.2456, 0, 0.2449], ["Pd", "4i", 0.3498, 0, 0.9482], ["Pd", "4i", 0.4503, 0, 0.6527], ["Au", "4i", 0.0532, 0, 0.8506], ["Au", "4i", 0.1508, 0, 0.5503]], "relaxed_in": "r²SCAN", "starting_structure": "a calculated one from the Alexandria database"}, "values": {"sites": {"Au1": {"isomer_shift_mm_per_s": null, "quadrupole_splitting_mm_per_s": 0.32, "Vzz_1e21_V_per_m2": 2.79, "asymmetry": 0.74, "Vzz_axis": "at 48° to its shortest bond (to Pd)", "contact_hyperfine_field_T": null}, "Au2": {"isomer_shift_mm_per_s": null, "quadrupole_splitting_mm_per_s": 0.51, "Vzz_1e21_V_per_m2": 4.36, "asymmetry": 0.79, "Vzz_axis": "at 77° to its shortest bond (to Au)", "contact_hyperfine_field_T": null}}}, "ground_state": {"method": "r²SCAN", "program": "dft", "energy_above_hull_meV_per_atom": 30, "magnetic_order": "antiferromagnetic"}, "notes_on_the_results": {"notes": ["The parameters are for atoms at rest. Velocities are for the γ ray of 77.3 keV. The splitting has the sign of eQVzz, for the ground level's tabulated quadrupole moment Q of +547 mb (Stone, IAEA, INDC(NDS)-0833, 2021). A site's number counts its element's sites in the structure's order.", "At Au1 the isomer shift comes out as +1.78 mm/s.", "At Au1 the calculation gives a contact hyperfine field of size 41.4 T.", "At Au2 the isomer shift comes out as +1.23 mm/s.", "At Au2 the calculation gives a contact hyperfine field of size 57.5 T.", "By Löwdin's projections in the DFT code, Au1's d orbitals hold 9.72 electrons, and dxy + dx²−y² − (dxz + dyz)/2 − dz² is +0.01, with z along the axis of Vzz; Au2's d orbitals hold 9.74 electrons, and dxy + dx²−y² − (dxz + dyz)/2 − dz² is +0.01, with z along the axis of Vzz. These counts move charge from anions to cations, so they compare only between sites with like neighbours, and to about 0.03 electron. A positive imbalance makes Vzz more positive, but uneven p orbitals, which aren't counted, often outweigh it.", "The isomer shift is against a source in Pt, from the density at the nucleus by a straight line that is fitted to the measured shifts of 12 sites. It misses those by nearly a fifth of their range, so the shift isn't given as a value."]}, "run_times": {"this_property": ["r²SCAN single point with electric field gradients (20 atoms, 550 k-points, spin-polarised): 96 s on 16 vCPUs (Intel Xeon).", "r²SCAN single point with electric field gradients on a coarser k-mesh as a check (20 atoms, 288 k-points, spin-polarised): 2.1 min on 16 vCPUs (Intel Xeon).", "r²SCAN single point (20 atoms, 320 k-points, spin-polarised): 1.7 min on 16 vCPUs (AMD EPYC).", "Together these used 87 vCPU-minutes."]}}